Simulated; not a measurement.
{"formula": "MgZnSnSe4", "space_group": "I-4", "property": "large polarons", "method": {"name": "r²SCAN+rVV10, by Fröhlich's model and Feynman's solution of it, from the band masses, the Born charges and the vibrations at Γ, with the response to a field in r²SCAN", "program": "dft", "known_error": "In our tests on six simple semiconductors and halides, the electrons' coupling lay within 20% of the value that follows from measurements in five (listed by Devreese, arXiv:cond-mat/0004497) and was half of it in CuCl (whose measured phonon we took from memory), and holes, edges of d or f bands and compounds of Pb, Bi or Po weren't tested."}, "notes": ["Spin–orbit coupling is left out. Where an edge is made of the levels of Sn or Se, other than s levels, it can change that carrier's mass severalfold, and the other values change with the mass.", "Masses are in electron masses, at the polar phonons' energy from each band edge, and α is the Fröhlich coupling. The model leaves out short-range forces, which can trap a carrier whatever its α.", "The remaining notes are on the crystal's structure and ground state.", "The gap in r²SCAN+rVV10 is typically 20 to 30% too narrow, by our tests.", "With spin–orbit coupling a gap in r²SCAN+rVV10 is usually too narrow, so it needn't be nearer the real one than the gap without."], "structure": {"cell": {"a": 5.737, "c": 11.21}, "sites": [["Mg", "2a", 0, 0, 0], ["Zn", "2c", 0, 0.5, 0.25], ["Sn", "2b", 0, 0, 0.5], ["Se", "8g", 0.2352, 0.259, 0.6395]], "relaxed_in": "r²SCAN+rVV10", "starting_structure": "a calculated one from the Alexandria database"}, "values": {"electron_frohlich_coupling": 0.531, "electron_polaron_binding_meV": 15, "electron_polaron_mass_m_e": 0.23, "hole_frohlich_coupling": 1.03, "hole_polaron_binding_meV": 29, "hole_polaron_mass_m_e": 0.92, "mean_longitudinal_polar_phonon_meV": 28}, "ground_state": {"method": "r²SCAN+rVV10", "program": "dft", "energy_above_hull_meV_per_atom": 43, "magnetic_order": "none"}, "notes_on_the_results": {"notes": ["ε∞ is 6.24 and ε₀ is 9.18, and 1/ε∞ − 1/ε₀, as a mean over directions, is 0.0513. The longitudinal polar modes that screen most lie between 12 and 39 meV. One mean stands for them only roughly.", "Electrons, at Γ: the conductivity mass is 0.21, and α uses ⟨√m⟩² = 0.21. Summed over the polar modes, α is 0.53, and with a mean phonon of 27 meV the length √(ħ/2mω) is 25.9 Å. The polaron is bound by 14.7 meV, and its mass is 0.23.", "Holes, at Γ: the conductivity mass is 0.75, and α uses ⟨√m⟩² = 0.77, over 2 bands. Summed over the polar modes, α is 1.03, and with a mean phonon of 28 meV the length √(ħ/2mω) is 13.4 Å. The polaron is bound by 28.6 meV, and its mass is 0.92. With the band's anisotropy, the coupling is taken to add to the polaron's mass as α = 1.15 would in a round band. By direction and band, the masses run from about 0.17 to 4.2 or more, so one mass stands for them only roughly."]}, "run_times": {"this_property": ["r²SCAN+rVV10 finite-difference Γ-point phonons with their ground state (7 atoms, 75 k-points): 41 s on 16 vCPUs (AMD EPYC).", "r²SCAN DFPT permittivity and Born charges with their ground state (7 atoms, 75 k-points, 7×7×7 k-mesh for the density and further k-points of its own for the field's response): 43 s on 16 vCPUs (AMD EPYC).", "r²SCAN+rVV10 single point with band energies (7 atoms, 4×4×4 k-mesh, bands at 49 k-points): 15 s on 4 vCPUs (AMD EPYC).", "Together these used 23 vCPU-minutes."]}}